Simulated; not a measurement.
{"formula": "C2Cl6", "space_group": "Pnma", "property": "band gap", "method": {"name": "HSE06, without phonons or spin–orbit coupling, but for the values that name the coupling", "program": "dft", "known_error": "In our tests on crystals of molecules or rare-gas atoms, HSE06's gap was 2 to 4.6 eV narrower than our G₀W₀'s and 3.8 narrower than one measured band gap, though 0.3 above one edge of absorption."}, "notes": ["HSE06's band edges were sought on its k-mesh, at points where the ground state's bands lie at or near their edges, and where its own levels pointed to a narrower gap. So a place that symmetry doesn't fix is usually taken from those bands, and is only rough.", "Coordinates of k are in the reciprocal axes of the conventional cell."], "values": {"band_gap_eV": 6.05, "gap_type": "indirect, but nearly direct", "valence_top_at": "Γ", "conduction_bottom_at": "zone-boundary point k = (0.5, 0, 0)", "least_direct_gap_eV": 6.07, "least_direct_gap_at": "near k = (0.33, 0, 0)", "band_gap_with_spin_orbit_eV": 6.05}, "structure": {"cell": {"a": 11.107, "b": 9.961, "c": 6.274}, "sites": [["C", "4c", 0.1091, 0.25, 0.2142], ["C", "4c", 0.1428, 0.25, 0.9693], ["Cl", "4c", 0.0086, 0.25, 0.8154], ["Cl", "4c", 0.2422, 0.25, 0.3688], ["Cl", "8d", 0.024, 0.1042, 0.2731], ["Cl", "8d", 0.2283, 0.1048, 0.9087]], "relaxed_in": "r²SCAN+rVV10", "starting_structure": "a measured one from the Crystallography Open Database"}, "ground_state": {"method": "r²SCAN+rVV10", "program": "dft", "energy_above_hull_meV_per_atom": 0, "band_gap_eV": 4.83, "magnetic_order": "none"}, "notes_on_the_results": {"notes": ["At their nearest, the two edges' k-points lie 0.28 Å⁻¹ apart.", "Spin–orbit coupling doesn't change the gap in r²SCAN on this structure, and so is taken not to change HSE06's."]}, "run_times": {"this_property": ["HSE06 single point with band energies (32 atoms, 12 k-points, bands at 7 k-points): 16 s on 32 vCPUs (AMD EPYC).", "r²SCAN single point (32 atoms, 16 k-points): 18 s on 4 vCPUs (AMD EPYC).", "r²SCAN single point (32 atoms, 60 k-points): 13 s on 16 vCPUs (Intel Xeon).", "r²SCAN single point with band energies, 2 runs (32 atoms, 16 k-points): 9 s (bands at 16 k-points) and 35 s (bands at 54 k-points) on 16 vCPUs.", "r²SCAN+SOC single point with band energies (32 atoms, 16 k-points, with a search for the band edges over many further k-points): 24 s on 16 vCPUs (AMD EPYC).", "Together these used 31 vCPU-minutes.", "Of these, the runs added for a study of the band edges with spin–orbit coupling (methods run: r²SCAN, r²SCAN+SOC) used 23 vCPU-minutes.", "A calculation may also rest on runs that weren't added for it."]}}